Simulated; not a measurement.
{"formula": "Ba2CuOsO6", "space_group": "I4/mmm", "property": "plasma frequency and Fermi velocity", "method": {"name": "r²SCAN+U (U = 3 eV on Cu)", "program": "The DFT code and BoltzTraP2 26.3.1", "known_error": "In our tests on 28 metals, its plasma frequencies missed the measured ones by 13% in the median and were mostly too high, most of all in the magnets Fe and FeSn, at 1.7 and 2.6 times the measured."}, "notes": ["BoltzTraP2 interpolated the bands from 153 irreducible k-points. The sums over the Fermi surface are at 300 K, without spin–orbit coupling. The plasma frequency is Drude's, unscreened. All electrons are taken to have one mean free path λ, which isn't calculated. Correlations that make electrons heavier are left out.", "These figures depend on the U, and this method can leave a real Mott insulator metallic.", "These are the figures of the magnetic order that is given, and can change much with that order.", "The remaining notes are on the crystal's structure and ground state.", "The magnetic orders were compared without spin–orbit coupling, which is strong on Os, and can change which is lowest.", "r²SCAN+U can choose the wrong magnetic order, or give one to a crystal that really has none."], "caution": "The crystal's structure or ground state is in some doubt; see the notes after the results.", "values": {"plasma_frequency_eV": 1.73, "rms_fermi_velocity_1e5_m_per_s": 1.56, "resistivity_times_mean_free_path_1e-16_ohm_m2": 31.1, "lowest_plasma_frequency_eV": 1.21, "highest_plasma_frequency_eV": 1.94, "resistivity_times_mean_free_path_along_best_axis_1e-16_ohm_m2": 27.1, "resistivity_times_mean_free_path_along_worst_axis_1e-16_ohm_m2": 44.1, "spin_polarisation_of_current_percent": 30}, "structure": {"cell": {"a": 5.57, "c": 8.584}, "sites": [["Ba", "4d", 0, 0.5, 0.25], ["Cu", "2a", 0, 0, 0], ["Os", "2b", 0, 0, 0.5], ["O", "4e", 0, 0, 0.2782], ["O", "8h", 0.2543, 0.2543, 0]], "relaxed_in": "r²SCAN+U (U = 3 eV on Cu)", "starting_structure": "a calculated one from the Materials Project"}, "ground_state": {"method": "r²SCAN+U", "program": "dft", "energy_above_hull_meV_per_atom": 10, "magnetic_order": "ferromagnetic", "kind_of_order_is_decided_in_this_method": false}, "notes_on_the_results": {"notes": ["The plasma frequency is 1.94 eV in the ab plane and 1.21 along c, with a root mean square of 1.73.", "The resistivity times λ is 27.1 × 10⁻¹⁶ Ω m² in the ab plane and 44.1 along c, with a harmonic mean of 31.1.", "The mean plasma frequency is 1.39 eV for the majority spin and 1.02 eV for the minority spin, which add in squares. In these sums the two spins have 0.59 and 0.03 states per eV and atom, with root-mean-square velocities of 1.29 and 4.05 × 10⁵ m/s. With one relaxation time, the current's spin polarisation is 30%, in favour of the majority spin.", "The remaining notes are on the crystal's structure and ground state.", "The crystal's relaxation began in space group I4/m with 10 atoms in the primitive cell, and ended within 0.03 Å of the higher symmetry of space group I4/mmm.", "The magnetic order is undecided, since the lowest states are too close to rank with confidence.", "The crystal comes out as a metal with its U, which suits insulators: a U favours moments, and an order of charges or orbitals that would open a gap can be missed."]}, "run_times": {"this_property": ["r²SCAN+U single point with band energies, 3 runs (10 atoms, 9×9×9 k-mesh, spin-polarised): from 13 s (bands at 66 k-points) to 27 s (bands at 320 k-points) on 16 vCPUs (AMD EPYC), summing to 60 s.", "BoltzTraP2, band interpolation and Boltzmann transport, 2 runs (10 atoms, 4 bands): 3 s (66 irreducible k-points) and 3 s (153 irreducible k-points) on 4 vCPUs (Intel Xeon).", "Together these used 16 vCPU-minutes."]}}